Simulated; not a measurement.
{"formula": "LaPdIrO6", "space_group": "P-31c", "property": "electronic permittivity and Born charges", "method": {"name": "HSE06 perturbation theory, with the ions held, on the structure from r²SCAN, in its magnetic order", "program": "dft", "known_error": "In our tests of HSE06 on 15 magnetic insulators, beside four in which it gave no value or didn't finish, the electronic permittivity was typically 6% from the measured one, and no crystal's mean error was much over 10%, except in two compounds of Eu, whose values were 20 and 51% too high, but no tested crystal had a moment on a 4d or 5d metal."}, "notes": ["The indices and the reflectance, at normal incidence, hold well below the gap and above the vibrations, and the polarisability is by Clausius and Mossotti's relation. A single permittivity is a mean over directions, and the single index and the reflectance follow from the mean electronic permittivity. The principal indices are listed lowest first, and the birefringence is their spread.", "Tensors have x along a and y in the plane of a and b, and a Born tensor is that of the atom at its site's listed position, with a row for each direction of the field.", "The structure's stability wasn't tested in HSE06.", "The remaining notes are on the crystal's structure and ground state.", "The ground state's two gaps alone don't show whether spin–orbit coupling has inverted the bands.", "With spin–orbit coupling a gap in r²SCAN is usually too narrow, unless the bands are inverted, so it needn't be nearer the real one than the gap without.", "The magnetic orders were compared without spin–orbit coupling, which is strong on Ir, and can change which is lowest.", "r²SCAN can choose the wrong magnetic order, or give one to a crystal that really has none."], "caution": "Some of these results are doubtful; see the notes after them.", "structure": {"cell": {"a": 5.227, "c": 10.296}, "sites": [["La", "2b", 0, 0, 0], ["Pd", "2c", "1/3", "2/3", 0.25], ["Ir", "2d", "2/3", "1/3", 0.25], ["O", "12i", 0.006, 0.3711, 0.6451]], "relaxed_in": "r²SCAN", "starting_structure": "a calculated one from the Alexandria database"}, "values": {"electronic_permittivity": 6.45, "refractive_index": 2.54, "principal_refractive_indices": [2.143, 2.716, 2.716], "birefringence": 0.573, "reflectance_below_the_gap": 0.189, "electronic_polarisability_Å3_per_formula_unit": 18.8, "electronic_permittivity_tensor": [[7.37, 0, 0], [0, 7.37, 0], [0, 0, 4.59]], "born_charges_e": [{"site": "La", "mean": 5.02, "tensor": [[4.44, -0.09, 0], [0.09, 4.44, 0], [0, 0, 6.17]]}, {"site": "Pd", "mean": 3.48, "tensor": [[4.61, 0, 0], [0, 4.61, 0], [0, 0, 1.22]]}, {"site": "Ir", "mean": 5.08, "tensor": [[6.07, 0, 0], [0, 6.07, 0], [0, 0, 3.11]]}, {"site": "O", "mean": -2.26, "tensor": [[-2.91, -0.78, 0.17], [-0.38, -2.13, -1.23], [0.38, -1.09, -1.75]]}]}, "ground_state": {"method": "r²SCAN", "program": "dft", "energy_above_hull_meV_per_atom": 19, "magnetic_order": "antiferromagnetic"}, "notes_on_the_results": {"notes": ["Where the gap without exact exchange is narrow or closed, as it is here, HSE06's electronic permittivity can be far off.", "Spin–orbit coupling more than halves the gap in r²SCAN, so these values, which leave it out, may be far off.", "The remaining notes are on the crystal's structure and ground state.", "Without a U, the gap in r²SCAN of a compound with moments on an open d shell can be several times too narrow."]}, "run_times": {"this_property": ["HSE06 single point (18 atoms, 48 k-points, spin-polarised): 43 s on 16 vCPUs (AMD EPYC).", "HSE06 DFPT permittivity and Born charges with their ground state (18 atoms, 48 k-points, further k-points of its own for the field's response, spin-polarised): 13 min on 32 vCPUs (Intel Xeon).", "Together these used 7.1 vCPU-hours."]}}